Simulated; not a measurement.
{"formula": "MnF2", "space_group": "P4_2/mnm", "property": "relaxed structure and ground state", "method": {"name": "vdW-DF-cx", "program": "VASP 6.6.1", "in_general": "The crystal is relaxed with density functional theory in VASP, a plane-wave PAW code, using vdW-DF-cx, a nonlocal van der Waals functional, with spin. DFT starts from a learned potential's guess (PET-MAD or PET-OMat) where that lies near the starting structure, and from the starting structure too where the guess goes far. A few collinear magnetic orders are tried wherever a moment survives, and the relaxation keeps the starting symmetry unless such an order lowers it. All this is at 0 K, for perfectly ordered crystals, without zero-point energy, spin–orbit coupling or a Hubbard U. VASP gives the energies, forces and stresses, and our own optimiser moves the atoms and the cell, with the stress corrected for the finite cutoff.", "caveats": ["This functional's exchange is a GGA's, which makes a magnetic insulator's gap far too narrow, or closes it. In our test rev-vdW-DF2 gave NiCl₂ 1.0 eV, where HSE06 gave 4.2."]}, "notes": ["This functional's exchange is a GGA's, which makes a magnetic insulator's gap far too narrow, or closes it. In our test rev-vdW-DF2 gave NiCl₂ 1.0 eV, where HSE06 gave 4.2."], "values": {"volume_Å3_per_atom": 13.11, "density_g_per_cm3": 3.92, "formation_energy_eV_per_atom": -2.356, "band_gap_eV": 2.34, "least_direct_gap_eV": 2.4, "magnetic_order": "antiferromagnetic", "net_spin_moment_μB_per_formula_unit": 0.0, "largest_atomic_spin_moment_μB": 4.14}, "structure": {"cell": {"a": 4.882, "c": 3.3}, "sites": [["Mn", "2a", 0, 0, 0], ["F", "4f", 0.3036, 0.3036, 0]], "relaxed_in": "vdW-DF-cx", "starting_structure": "a measured one from the Crystallography Open Database", "before_relaxation": {"space_group": "P4_2/mnm", "cell": {"a": 4.874, "c": 3.311}, "sites": [["Mn", "2a", 0, 0, 0], ["F", "4f", 0.3053, 0.3053, 0]]}}, "measured": ["Measured at an unlisted temperature: a = 4.874 Å and c = 3.311 Å (Baur and Khan, Acta Crystallographica B, 1971; COD 9007535). The relaxed volume is the same. In the measured cell, the relaxed fractional coordinates put every atom within 0.02 Å of its measured place."], "notes_on_the_results": {"notes": ["Relaxed MnF₂: space group P4_2/mnm, 6 atoms in the primitive cell, 13.11 Å³ per atom, 3.92 g/cm³", "Neighbours: Mn has 6 F (2 at 2.10 and 4 at 2.14 Å) [MnF₆ octahedron, angles 79 to 101°]. F has 3 Mn (1 at 2.10 and 2 at 2.14 Å). The shortest Mn–Mn distance is 3.30 Å.", "Formation energy: −2.356 eV per atom, from antiferromagnetic fcc Mn (space group Fm-3m, not its usual form) and F₂ molecules.", "Magnetism: antiferromagnetic, with no net moment. Spins are parallel out to 3.30 Å, and opposed in all of the Mn–Mn pairs at 3.83 Å and in none at 4.88 Å. The spins form alternating (100) layers, 2.4 Å apart. The moments within atomic spheres, whose radii are about 0.4 of each atom's shortest bond and so grow with it, are Mn ±4.14 μB.", "This is the lowest state found from nine collinear starts. On the structure relaxed from parallel spins, rougher runs with fewer k-points give the states these energies in meV per Mn, by the share of Mn–Mn pairs that are opposed: this order (none at 3.31 Å, all at 3.84 Å and none at 4.90 Å), −50; half at 3.31 Å, 3/4 at 3.84 Å and none at 4.90 Å, −39; all at 3.31 Å, half at 3.84 Å and all at 4.90 Å, −30; all at 3.31 Å, half at 3.84 Å and half at 4.90 Å, −29; parallel, 0. With each relaxed and with the full k-points, this state lies 52 meV per Mn below parallel spins. The list leaves out further states, from −29 up.", "Band gap (vdW-DF-cx): 2.34 eV, indirect, from X to Γ. The least direct gap is 2.40 eV, at Γ."]}, "run_times": {"this_calculation": ["VASP, vdW-DF-cx single point, 12 runs (spin-polarised): from 20 s (6 atoms, 54 k-points, light settings) to 2.1 min (12 atoms, 32 k-points, light settings) on 16 vCPUs, summing to 12 min.", "VASP, vdW-DF-cx single point, 2 runs (24 atoms, 18 k-points, spin-polarised, light settings): 1.9 to 2.0 min each on 32 vCPUs (AMD EPYC).", "The learned potential PET-OMat, finite-difference Hessian to precondition DFT's relaxation, 3 runs (6 atoms): 6 to 10 s each on 4 vCPUs, summing to 24 s.", "VASP, vdW-DF-cx relaxation, 3 runs (6 atoms, spin-polarised): from 54 s (54 k-points, 2 steps) to 3.2 min (54 k-points, 3 steps) on 16 vCPUs, summing to 6.3 min.", "VASP, vdW-DF-cx single point with band energies (6 atoms, 250 k-points, bands at 171 k-points, spin-polarised): 2.8 min on 16 vCPUs (AMD EPYC).", "Together these used 7.8 vCPU-hours."]}}